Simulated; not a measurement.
{"material": "amorphous Al₀.₉Si₀.₁N₁.₀₃ on 4H-SiC", "family": "amorphous insulators on GaN and silicon carbide", "design": {"channel": "4H-SiC", "host": "Al", "guest": "Si", "share": 0.1, "nitrogen": 1}, "what": "one cell of amorphous Al₀.₉Si₀.₁N₁.₀₃", "formula": "Al59N67Si6", "method": "Quenched from the melt with the learned potential PET-MAD, which also gave the vibrations, and relaxed with its cell in r²SCAN (our DFT code). The gap with vibrations is from one snapshot, so its difference from the gap at rest is noisy. A gap is at Γ. It passes over one filled level for every 20 anions, and up to as many empty ones that are spread over fewer than ten atoms. Our DFT code is version 0.2.0, and VASP is version 6.6.1, in our patched build r10. PET-MAD gives forces in two ways, as the gradient of its energy and by a quicker direct prediction, which needn't agree with it. This cell was quenched with the gradient, and the glasses in the method's own check against measurements with the direct forces. The optical permittivity is from r²SCAN in VASP.", "check_against_measurements": {"summary": "Barriers for holes were compared with 18 photoemission values from three groups, mostly of simple oxides on GaN. A change of insulator within one group's values was 0.63 eV off, against 1.03 eV for predicting no change, but among the metal oxides alone it was hardly better than predicting no change. Barriers for electrons failed the same check (1.6 eV off, no better than no change), and oxynitrides, the interface's own dipole and the other properties are unchecked.", "properties": {"barrier for holes": {"bar": "missed, with an error in a change of 0.63 eV, where 0.5 was allowed and predicting no change gives 1.03", "least_change_taken_as_resolved": "0.65 eV"}}, "failed": {"barrier for electrons": "an error in a change of 1.63 eV, against a bar of 0.50 and 1.60 for predicting no change"}}, "known_limit": "Against 12 measured cases on GaN and SiC, ten of this method's conduction edges were within about 0.8 eV, as often high as low. MgO's was about 3 eV too low, and that of an oxide of Al and Ti 1.5 eV too high. So a change in the barrier for electrons between insulators was no better than predicting none.", "caveats": ["By our own rule, a cell is partly crystallised if its cations' strongest Bragg peak is over half a perfect crystal's. Glassy ones have 0.15 to 0.4 of it, and some lie between.", "The hybrid's gaps of these glasses can miss those of real films by about 2 eV either way. Silica's is 9.9 eV against a measured 8.9 (Afanas'ev and Stesmans, 2000), and MgO's barriers on GaN are 2.3 eV for holes and 0.1 for electrons, against a measured 1.2 and 2.8 (Supardan and colleagues, 2019)."], "quench_ps": 13.8, "partly_crystallised": false, "density_g_cm3": 3.0, "optical_permittivity_zz": 4.3, "gap_ev": {"r2scan": 2.761, "hse06": 3.519, "dielectric_dependent_pbe0": 4.113, "dielectric_dependent_pbe0_with_vibrations": 3.875}, "cations": {"Al": {"anions_around": 4.017, "median_bond_angstrom": 1.901}, "Si": {"anions_around": 4.0, "median_bond_angstrom": 1.741}}, "largest_force_left_ev_angstrom": 0.034, "structure_from_learned_potential": {"lattice_angstrom": [[11.491, 0.0, 0.0], [0.0, 11.491, 0.0], [0.0, 0.0, 11.491]], "sites_fractional": [["Si", 0.3991, 0.9987, 0.3721], ["Al", 0.9061, 0.827, 0.465], ["Al", 0.3318, 0.8929, 0.611], ["Al", 0.1764, 0.1319, 0.9438], ["N", 0.6657, 0.072, 0.6691], ["N", 0.1195, 0.1078, 0.3522], ["N", 0.9299, 0.5988, 0.2015], ["N", 0.0669, 0.4838, 0.374], ["Al", 0.7951, 0.1955, 0.2726], ["N", 0.9184, 0.2938, 0.3026], ["Al", 0.6281, 0.6705, 0.8419], ["N", 0.3923, 0.4203, 0.065], ["N", 0.815, 0.0722, 0.3839], ["Al", 0.204, 0.6108, 0.9509], ["N", 0.3972, 0.0194, 0.6789], ["N", 0.9177, 0.0416, 0.6983], ["Si", 0.1462, 0.0308, 0.4756], ["Al", 0.2248, 0.6275, 0.1922], ["Al", 0.8776, 0.5234, 0.8726], ["N", 0.974, 0.2933, 0.7856], ["N", 0.509, 0.2263, 0.6294], ["N", 0.163, 0.7441, 0.8702], ["Al", 0.4339, 0.1479, 0.778], ["N", 0.9898, 0.1341, 0.9505], ["Si", 0.1641, 0.2819, 0.5543], ["Al", 0.0052, 0.7687, 0.8543], ["N", 0.5075, 0.7291, 0.4501], ["N", 0.7204, 0.5404, 0.8451], ["Al", 0.0178, 0.7403, 0.2512], ["Al", 0.798, 0.0426, 0.5666], ["Al", 0.4549, 0.7154, 0.0368], ["Al", 0.4592, 0.6594, 0.5803], ["N", 0.9203, 0.5183, 0.7118], ["Al", 0.4883, 0.305, 0.9996], ["Al", 0.0952, 0.6209, 0.4501], ["N", 0.9405, 0.6705, 0.4839], ["Al", 0.6327, 0.4053, 0.8458], ["Al", 0.8723, 0.0958, 0.0594], ["N", 0.3834, 0.8939, 0.2682], ["Al", 0.9919, 0.5344, 0.0668], ["N", 0.9155, 0.4011, 0.9929], ["N", 0.7614, 0.8778, 0.5369], ["Al", 0.2211, 0.3826, 0.084], ["Al", 0.4408, 0.5077, 0.1995], ["Al", 0.9201, 0.7706, 0.0445], ["N", 0.0139, 0.3015, 0.5531], ["N", 0.2539, 0.332, 0.4372], ["Al", 0.6883, 0.8654, 0.9905], ["N", 0.2121, 0.9914, 0.0131], ["Al", 0.7655, 0.6079, 0.1834], ["N", 0.3874, 0.1364, 0.3231], ["N", 0.6381, 0.2233, 0.321], ["N", 0.7534, 0.0244, 0.9473], ["Al", 0.954, 0.0018, 0.332], ["N", 0.5048, 0.6639, 0.1871], ["Al", 0.04, 0.2027, 0.2472], ["Al", 0.787, 0.6094, 0.4647], ["Al", 0.4907, 0.38, 0.6689], ["Al", 0.77, 0.351, 0.0701], ["Al", 0.4526, 0.0185, 0.0129], ["N", 0.3594, 0.7456, 0.6603], ["Al", 0.385, 0.4487, 0.4286], ["N", 0.6408, 0.9058, 0.2861], ["N", 0.9504, 0.6427, 0.9477], ["N", 0.0214, 0.9454, 0.4904], ["Si", 0.6669, 0.2308, 0.6433], ["N", 0.4074, 0.4993, 0.5875], ["Si", 0.1836, 0.4155, 0.326], ["N", 0.2633, 0.5074, 0.8417], ["Al", 0.0572, 0.9655, 0.0734], ["Al", 0.6573, 0.0517, 0.3598], ["N", 0.7118, 0.6442, 0.6119], ["N", 0.7665, 0.7661, 0.096], ["Al", 0.2383, 0.3359, 0.8241], ["N", 0.4963, 0.1622, 0.086], ["Al", 0.9049, 0.021, 0.8582], ["N", 0.2963, 0.705, 0.0634], ["Si", 0.0003, 0.287, 0.9273], ["N", 0.5252, 0.8733, 0.0449], ["N", 0.1778, 0.1353, 0.5796], ["N", 0.1516, 0.298, 0.9636], ["N", 0.0684, 0.8061, 0.1149], ["N", 0.9584, 0.8971, 0.9434], ["N", 0.4616, 0.3648, 0.8346], ["N", 0.1912, 0.3731, 0.6722], ["Al", 0.8805, 0.3137, 0.4666], ["N", 0.9395, 0.7872, 0.7069], ["Al", 0.5054, 0.1928, 0.2405], ["N", 0.2783, 0.945, 0.4596], ["Al", 0.7689, 0.7865, 0.6745], ["Al", 0.0249, 0.4013, 0.6835], ["Al", 0.0206, 0.9243, 0.6531], ["N", 0.1441, 0.6276, 0.6151], ["N", 0.2772, 0.1722, 0.8206], ["N", 0.2994, 0.5086, 0.29], ["Al", 0.6504, 0.1523, 0.0012], ["N", 0.7986, 0.22, 0.574], ["N", 0.797, 0.4503, 0.4277], ["N", 0.9759, 0.0625, 0.1776], ["N", 0.66, 0.3777, 0.6879], ["N", 0.9115, 0.8474, 0.3061], ["Al", 0.2731, 0.8224, 0.3518], ["Al", 0.6685, 0.3968, 0.3259], ["Al", 0.2034, 0.8259, 0.0097], ["N", 0.1779, 0.9134, 0.6875], ["Al", 0.4082, 0.5009, 0.9102], ["N", 0.7307, 0.4521, 0.1849], ["Al", 0.564, 0.6346, 0.3361], ["Al", 0.9813, 0.6472, 0.6388], ["Al", 0.2415, 0.0635, 0.7054], ["N", 0.5233, 0.4686, 0.3423], ["N", 0.1491, 0.527, 0.0832], ["N", 0.4961, 0.6305, 0.9114], ["Al", 0.5162, 0.8384, 0.2065], ["Al", 0.9372, 0.1993, 0.666], ["Al", 0.9192, 0.4633, 0.3052], ["N", 0.1733, 0.303, 0.2197], ["Al", 0.6468, 0.9931, 0.8086], ["N", 0.7685, 0.1939, 0.1159], ["Al", 0.7564, 0.5102, 0.6828], ["Al", 0.7656, 0.8166, 0.2531], ["Al", 0.2584, 0.5217, 0.6729], ["N", 0.162, 0.7131, 0.3273], ["Al", 0.2491, 0.2021, 0.3282], ["Al", 0.6157, 0.848, 0.448], ["N", 0.681, 0.8248, 0.8196], ["N", 0.7209, 0.674, 0.3291], ["Al", 0.5166, 0.0706, 0.5916], ["Al", 0.2118, 0.7531, 0.7191], ["N", 0.5313, 0.0779, 0.884], ["N", 0.5302, 0.9965, 0.4545], ["N", 0.6488, 0.3137, 0.9686]]}, "structure_after_r2scan": {"lattice_angstrom": [[11.195, -0.226, -0.035], [-0.226, 11.328, 0.065], [-0.035, 0.065, 11.786]], "sites_fractional": [["Si", 0.3984, 0.0018, 0.3739], ["Al", 0.9031, 0.8281, 0.463], ["Al", 0.3315, 0.8836, 0.6118], ["Al", 0.1785, 0.1331, 0.9367], ["N", 0.6617, 0.0691, 0.679], ["N", 0.1161, 0.1017, 0.3518], ["N", 0.9304, 0.6, 0.2027], ["N", 0.0707, 0.4851, 0.378], ["Al", 0.7973, 0.1981, 0.2614], ["N", 0.9235, 0.2988, 0.2952], ["Al", 0.6296, 0.6717, 0.8539], ["N", 0.3929, 0.4206, 0.0647], ["N", 0.823, 0.084, 0.3787], ["Al", 0.2028, 0.61, 0.9522], ["N", 0.3978, 0.0091, 0.6839], ["N", 0.9194, 0.0415, 0.703], ["Si", 0.1493, 0.0247, 0.4745], ["Al", 0.226, 0.6291, 0.1928], ["Al", 0.8779, 0.52, 0.8698], ["N", 0.9839, 0.2982, 0.7834], ["N", 0.5049, 0.2219, 0.6322], ["N", 0.1615, 0.7445, 0.8729], ["Al", 0.4326, 0.1405, 0.7787], ["N", 0.9935, 0.1342, 0.9467], ["Si", 0.1694, 0.2824, 0.5549], ["Al", 0.0004, 0.7684, 0.8551], ["N", 0.4844, 0.733, 0.4416], ["N", 0.7171, 0.5419, 0.8409], ["Al", 0.026, 0.7473, 0.253], ["Al", 0.7941, 0.0395, 0.58], ["Al", 0.4547, 0.7192, 0.0428], ["Al", 0.4839, 0.6571, 0.5831], ["N", 0.9154, 0.5175, 0.7104], ["Al", 0.4824, 0.3028, 0.0004], ["Al", 0.0958, 0.6237, 0.4523], ["N", 0.9363, 0.671, 0.4878], ["Al", 0.6271, 0.4014, 0.8444], ["Al", 0.8729, 0.098, 0.0552], ["N", 0.386, 0.8993, 0.2712], ["Al", 0.9867, 0.5341, 0.0682], ["N", 0.9152, 0.3983, 0.9873], ["N", 0.7563, 0.8774, 0.537], ["Al", 0.222, 0.3822, 0.0848], ["Al", 0.4445, 0.5068, 0.197], ["Al", 0.9218, 0.7713, 0.0458], ["N", 0.0158, 0.3018, 0.5536], ["N", 0.2556, 0.3343, 0.436], ["Al", 0.6845, 0.8696, 0.9974], ["N", 0.2319, 0.9959, 0.0119], ["Al", 0.7614, 0.6091, 0.1852], ["N", 0.3882, 0.1412, 0.3278], ["N", 0.6399, 0.224, 0.3121], ["N", 0.7512, 0.0238, 0.9465], ["Al", 0.9599, 0.0087, 0.3311], ["N", 0.5037, 0.6697, 0.1895], ["Al", 0.0422, 0.2042, 0.2432], ["Al", 0.7822, 0.6024, 0.4607], ["Al", 0.4868, 0.3762, 0.6682], ["Al", 0.7651, 0.3513, 0.0653], ["Al", 0.4249, 0.0169, 0.015], ["N", 0.3648, 0.7321, 0.661], ["Al", 0.3893, 0.4505, 0.4293], ["N", 0.6448, 0.9115, 0.2892], ["N", 0.9443, 0.6423, 0.9512], ["N", 0.0179, 0.9447, 0.4981], ["Si", 0.6651, 0.228, 0.6475], ["N", 0.4174, 0.4986, 0.5839], ["Si", 0.186, 0.4183, 0.326], ["N", 0.2618, 0.5137, 0.8392], ["Al", 0.0636, 0.9699, 0.0743], ["Al", 0.6613, 0.0605, 0.3624], ["N", 0.6859, 0.6401, 0.6042], ["N", 0.766, 0.7703, 0.1003], ["Al", 0.2475, 0.3382, 0.8187], ["N", 0.4847, 0.1611, 0.0854], ["Al", 0.9031, 0.0186, 0.8596], ["N", 0.294, 0.7064, 0.063], ["Si", 0.006, 0.2892, 0.9227], ["N", 0.5214, 0.8797, 0.0484], ["N", 0.1866, 0.133, 0.5728], ["N", 0.1612, 0.2992, 0.9606], ["N", 0.0716, 0.8111, 0.116], ["N", 0.9632, 0.8976, 0.9434], ["N", 0.4525, 0.3658, 0.8331], ["N", 0.2028, 0.3752, 0.6685], ["Al", 0.8809, 0.3027, 0.4595], ["N", 0.9311, 0.7834, 0.7105], ["Al", 0.5024, 0.1924, 0.2342], ["N", 0.2826, 0.9371, 0.4634], ["Al", 0.7595, 0.785, 0.6734], ["Al", 0.0326, 0.4097, 0.6783], ["Al", 0.0174, 0.9213, 0.6544], ["N", 0.1419, 0.6245, 0.6163], ["N", 0.2727, 0.1687, 0.8114], ["N", 0.3034, 0.5129, 0.2867], ["Al", 0.6415, 0.1464, 1.0], ["N", 0.7957, 0.2154, 0.5746], ["N", 0.7978, 0.4444, 0.42], ["N", 0.9792, 0.0655, 0.1714], ["N", 0.6606, 0.373, 0.6931], ["N", 0.9175, 0.8504, 0.3084], ["Al", 0.309, 0.7989, 0.3698], ["Al", 0.6682, 0.3957, 0.3184], ["Al", 0.2042, 0.8262, 0.0092], ["N", 0.1769, 0.9037, 0.6866], ["Al", 0.4064, 0.5023, 0.9134], ["N", 0.7175, 0.4527, 0.1744], ["Al", 0.5573, 0.6385, 0.3345], ["Al", 0.9793, 0.6492, 0.6384], ["Al", 0.2404, 0.0577, 0.6997], ["N", 0.5251, 0.4694, 0.3403], ["N", 0.1469, 0.5248, 0.0839], ["N", 0.4985, 0.6328, 0.9251], ["Al", 0.5167, 0.8477, 0.2054], ["Al", 0.939, 0.2025, 0.6678], ["Al", 0.9253, 0.4662, 0.3067], ["N", 0.1777, 0.3045, 0.2221], ["Al", 0.6357, 0.9894, 0.8146], ["N", 0.766, 0.1922, 0.11], ["Al", 0.7488, 0.5143, 0.6851], ["Al", 0.7676, 0.8204, 0.2543], ["Al", 0.2716, 0.5317, 0.6701], ["N", 0.1704, 0.714, 0.3298], ["Al", 0.2488, 0.2043, 0.3327], ["Al", 0.6105, 0.8531, 0.4431], ["N", 0.6774, 0.8249, 0.8182], ["N", 0.7191, 0.6749, 0.3309], ["Al", 0.514, 0.066, 0.5943], ["Al", 0.2137, 0.7463, 0.7265], ["N", 0.5217, 0.0738, 0.89], ["N", 0.5337, 0.0018, 0.457], ["N", 0.6441, 0.3096, 0.964]]}, "run_times": ["r²SCAN and HSE06 on the channel's crystal in our DFT code (8 atoms): 8 s on 16 vCPUs (Intel Xeon).", "melt and quench of the insulator on the channel with PET-MAD, 10 runs (308 atoms): 594 to 1,898 s each on 16 vCPUs (AMD EPYC, Intel Xeon).", "r²SCAN relaxation of the stack in our DFT code, 10 runs (404 atoms): 124 to 900 s each on 16 vCPUs (AMD EPYC, Intel Xeon).", "melt, quench and vibrations of the glass with PET-MAD, on its energy's gradient, 6 runs (132 atoms): 6,051 to 6,151 s each on 4 vCPUs (AMD EPYC).", "r²SCAN relaxation of the glass in our DFT code, 6 runs (132 atoms): 72 to 266 s each on 16 vCPUs (AMD EPYC, Intel Xeon).", "levels of the glass in our DFT code, once with HSE06 and twice with dielectric-dependent PBE0, 6 runs (132 atoms): 98 to 280 s each on 16 vCPUs (AMD EPYC, Intel Xeon)."]}